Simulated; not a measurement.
{"formula": "CdCoF6", "space_group": "R-3", "property": "Bader charges", "method": {"name": "r²SCAN+U (U = 2.3 eV on Co), with Bader's analysis of the density", "program": "our DFT code", "known_error": "In our tests on over 100 crystals, our DFT code's and VASP's mean charges of an element differed by 0.01 e in the median, and by about 0.3 e at most, in perchlorates, where our DFT code's match a calculation with all the electrons."}, "notes": ["A Bader charge is not an oxidation state: in a salt it's usually smaller, and in an alloy it also counts how the atoms share the space.", "Our own script averages the atoms' charges, and gives any maximum of the density on a bond between two like atoms of a non-metal or metalloid to those atoms.", "The remaining notes are on the crystal's structure and ground state.", "In our tests on five chlorides and bromides, the gap in r²SCAN with a U was up to 1.5 eV too narrow. We have tested no fluoride, whose gap may be several eV too narrow.", "r²SCAN+U can choose the wrong magnetic order, or give one to a crystal that really has none."], "caution": "The crystal's structure or ground state is in some doubt; see the notes after the results.", "values": {"mean_charges_e": {"Cd": 1.59, "Co": 2.02, "F": -0.6}, "mean_basin_volumes_Å3": {"Cd": 14.2, "Co": 6.1, "F": 13.3}}, "structure": {"cell": {"a": 5.021, "c": 13.726}, "sites": [["Cd", "3a", 0, 0, 0], ["Co", "3b", 0, 0, 0.5], ["F", "18f", 0.0145, 0.2982, 0.4253]], "relaxed_in": "r²SCAN+U (U = 2.3 eV on Co)", "starting_structure": "a calculated one, made by putting other elements into a structure from the Materials Project or the Crystallography Open Database and relaxing it with the learned potential PET-OMat"}, "ground_state": {"method": "r²SCAN+U", "program": "our DFT code", "energy_above_hull_meV_per_atom": 0, "magnetic_order": "antiferromagnetic", "kind_of_order_is_decided_in_this_method": false}, "notes_on_the_results": {"notes": ["The remaining notes are on the crystal's structure and ground state.", "The magnetic order is undecided, since the lowest states are too close to rank with confidence.", "The gap depends on the order: in r²SCAN+U and on the same k-points, another state, with a net moment of 1.0 μB per formula unit, has a gap that is 0.08 eV narrower."]}, "run_times": {"this_property": ["Our DFT code, r²SCAN+U single point with Bader charges (16 atoms, 256 k-points, spin-polarised): 45 s on 16 vCPUs (Intel Xeon)."]}}